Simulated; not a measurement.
{"formula": "Ba2MnTe2F2", "space_group": "P-4m2", "property": "relaxed structure and formation energy", "method": {"name": "r²SCAN+rVV10", "program": "dft", "known_error": "On compounds with a large volume per atom in our tests, it missed measured formation enthalpies by 0.06 eV per atom and volumes by 1.7% on average. Its competing phases and elements may have used one too. Put on one zero, their energies agreed within 0.13 meV per atom in nine of ten, but about one magnetic run in fifty ended in another state."}, "notes": ["A learned potential took the relaxation's first steps, and DFT finished it. No distortion of lower symmetry was looked for, except any that an order of spins or orbitals brings, so the crystal may be unstable against one.", "The values with spin–orbit coupling rest on a further run, with no atom moved and the spins started along c. All the others leave it out.", "The hull is built from a list of measured and predicted phases of these elements, in the same method. Most of those were relaxed by a learned potential and then loosely by DFT, which in a few left the potential's cell as it was.", "In our tests the cohesive energies of 22 transition metals missed by 0.4 eV per atom on average, and a compound carries its elements' errors in proportion.", "A label such as F1 counts that element's sites, in the structure's order.", "Our list of phases has no other structure of this formula, so none was compared.", "Its gap is called direct or indirect in the zone of the magnetic cell, which is twice as large as the crystal's primitive cell and folds its bands.", "Without a U, the gap in r²SCAN+rVV10 of a compound with moments on an open d shell can be several times too narrow.", "r²SCAN+rVV10 can choose the wrong magnetic order, or give one to a crystal that really has none."], "values": {"formation_energy_eV_per_atom": -2.608, "energy_above_hull_meV_per_atom": 0, "cohesive_energy_eV_per_atom": 4.71, "band_gap_eV": 1.98, "gap_is_direct": false, "least_direct_gap_eV": 2.09, "density_g_per_cm3": 5.48, "volume_Å3_per_atom": 26.97, "magnetic_order": "antiferromagnetic", "kind_of_order_is_decided_in_this_method": true, "net_moment_μB_per_formula_unit": 0.0, "formation_energy_with_spin_orbit_eV_per_atom": -2.603, "band_gap_with_spin_orbit_eV": 1.93, "dimensions_of_bonding": 3, "is_polar": false, "nearest_neighbours_Å": {"Ba–F": 2.65, "Mn–Te": 2.73}, "neighbours": {"Ba": "4 F at 2.65 Å and 4 Te at 3.60 Å [BaF₄Te₄ square antiprism]", "Mn": "4 Te at 2.73 Å [MnTe₄ tetrahedron]", "Te": "2 Mn at 2.73 Å (109° apart) and 4 Ba at 3.60 Å", "F1": "4 Ba at 2.65 Å", "F2": "4 Ba at 2.65 Å"}, "lowest_mixture_of_other_formulas": [{"formula": "Ba2TeF2", "space_group": "I4/mmm", "share_of_atoms": 0.714, "formation_energy_eV_per_atom": -3.399, "structure_is_from": "Alexandria"}, {"formula": "MnTe", "space_group": "P4/nmm", "share_of_atoms": 0.286, "formation_energy_eV_per_atom": -0.568, "structure_is_from": "our own calculations"}], "energy_above_that_mixture_meV_per_atom": -18}, "structure": {"cell": {"a": 4.446, "c": 9.55}, "sites": [["Ba", "2g", 0, 0.5, 0.3496], ["Mn", "1a", 0, 0, 0], ["Te", "2g", 0, 0.5, 0.8341], ["F", "1c", 0.5, 0.5, 0.5], ["F", "1d", 0, 0, 0.5]], "relaxed_in": "r²SCAN+rVV10", "before_relaxation": {"source": "a calculated one from the Open Quantum Materials Database", "space_group": "P-4m2", "cell": {"a": 4.445, "c": 9.626}, "sites": [["Ba", "2g", 0, 0.5, 0.3452], ["Mn", "1a", 0, 0, 0], ["Te", "2g", 0, 0.5, 0.837], ["F", "1c", 0.5, 0.5, 0.5], ["F", "1d", 0, 0, 0.5]]}}, "notes_on_the_results": {"notes": ["Through its 4 Te and 4 F, Ba shares faces with 4 Ba, edges with 4 Ba and 2 Mn, and corners with 4 Ba and 4 Mn. Through its 4 Te, Mn shares edges with 4 Ba, and corners with 8 Ba and 4 Mn (Mn–Te–Mn 109°).", "The formation energy is relative to bcc Ba, antiferromagnetic δ-Mn (lower in r²SCAN+rVV10 than its usual form), trigonal Te and F₂ molecules.", "The MnTe in the mixture lies 12 meV per atom below its usual form, which is in space group P6_3/mmc (COD 1537607)."]}, "run_times": {"relaxation_and_ground_state": ["The learned potential PET-OMat, first guess at the structure, which DFT may not use (7 atoms): 11 s on 4 vCPUs (AMD EPYC).", "r²SCAN+rVV10 single point, 9 runs (spin-polarised): from 13 s (7 atoms, 75 k-points, light settings) to 27 s (7 atoms, 196 k-points) on 4 vCPUs (AMD EPYC), summing to 2.6 min.", "r²SCAN+rVV10 single point (14 atoms, 100 k-points, spin-polarised): 15 s on 16 vCPUs (AMD EPYC).", "r²SCAN+rVV10 relaxation (7 atoms, 75 k-points, spin-polarised, 6 steps): 25 s on 4 vCPUs (AMD EPYC).", "r²SCAN+rVV10 relaxation (14 atoms, 32 k-points, spin-polarised, 5 steps): 13 s on 16 vCPUs (AMD EPYC).", "r²SCAN+rVV10 single point with band energies, 2 runs (14 atoms, 100 k-points, spin-polarised): 27 s (bands at 17 k-points) and 28 s (bands at 39 k-points) on 16 vCPUs (AMD EPYC).", "r²SCAN+rVV10 single point with band energies (14 atoms, 25 k-points, bands at 9 k-points, spin-polarised): 31 s on 4 vCPUs (AMD EPYC).", "r²SCAN+rVV10+SOC single point with band energies (14 atoms, 25 k-points, bands at 9 k-points): 83 s on 16 vCPUs (AMD EPYC).", "Together these used 59 vCPU-minutes."]}}